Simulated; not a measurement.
{"formula": "Nb3S4", "space_group": "P6_3/m", "property": "phonon-limited electrical resistivity", "method": {"name": "Harmonic phonons and their coupling to the electrons by linear response in r²SCAN, without spin–orbit coupling, and then the Boltzmann equation, whose result our own script scales to the converged plasma energy", "program": "dft", "known_error": "In our tests it gave 0.35 to 1.6 times the measured resistivities of 37 compounds, and typically 0.85 times."}, "notes": ["The mesh of phonons stands for a supercell 14 Å wide. The electrons' smearing of 0.4 eV, with which the phonons were calculated, can hide a weak charge-density wave. For the sums over the Fermi surface, the phonons and their coupling were interpolated onto a much denser mesh.", "The resistivity that is given without an axis is the inverse of the conductivity's mean over directions, the mean free path is a mean too, and the plasma energy a root mean square.", "In our tests on 20 superconductors, λ in r²SCAN was typically 1.5 times the value inferred from experiment."], "caution": "Some of these results are doubtful; see the notes after them.", "structure": {"cell": {"a": 9.647, "c": 3.385}, "sites": [["Nb", "6h", 0.4851, 0.1117, 0.25], ["S", "2c", "1/3", "2/3", 0.25], ["S", "6h", 0.3461, 0.2881, 0.25]], "relaxed_in": "r²SCAN", "starting_structure": "a calculated one from the Materials Project"}, "values": {"resistivity_300K_microohm_cm": 390, "resistivity_by_axis_300K_microohm_cm": {"a": 1000, "c": 170}, "resistivity_rise_300K_percent_per_K": 0.37, "resistivity_77K_microohm_cm": 57, "resistivity_of_8nm_wire_along_best_of_three_axes_300K_microohm_cm": 180, "current_weighted_mean_free_path_300K_nm": 1.3, "drude_lifetime_300K_fs": 4.4, "electronic_thermal_conductivity_by_wiedemann_franz_300K_W_per_m_K": 1.9, "plasma_energy_eV": 1.7, "plasma_energy_by_axis_eV": {"a": 0.86, "c": 2.7}, "root_mean_square_fermi_speed_1e6_m_per_s": 0.19, "states_of_both_spins_at_fermi_level_per_eV_per_atom": 0.61, "electron_phonon_coupling_lambda": 0.79, "transport_electron_phonon_coupling": 1.18, "phonon_energy_below_which_half_of_the_transport_coupling_lies_meV": 16, "phonon_energy_below_which_half_of_the_resistivity_at_77K_lies_meV": 14}, "ground_state": {"method": "r²SCAN", "program": "dft", "energy_above_hull_meV_per_atom": 0, "magnetic_order": "none"}, "notes_on_the_results": {"notes": ["The density of states is averaged over much less than 0.1 eV, and a mean over that range differs from it.", "In μΩ cm, the resistivity is 1207 times the transport coupling, λ_tr, over the square of the plasma energy in eV, times 0.94 for how fully 300 K excites the phonons, and times 0.82 for the rest: the current favours the states that scatter least, and the bands change within kT of the Fermi level. The rise with temperature and the value at 77 K are by Ziman's formula, which at 77 K lay 10 to 80% above the full Boltzmann equation in our tests.", "The mean free path is so short that a real crystal's resistivity would begin to saturate, below the value given. The wire is a square one along c, the best of three directions at right angles, whose walls scatter every electron diffusely. Wires in other directions may differ: in our two tests on cubic metals, they gave up to 7% more in NiAl, and about twice as much in ReO₃.", "The mean free path isn't scaled to the converged plasma energy, and its convergence with the mesh for the Fermi surface wasn't checked. With an eighth of the points on the mesh for the Fermi surface, the resistivity comes out 10% higher, and changes by up to 14% along single directions, and the wire's differs by 12%. The density of states on the mesh for the Fermi surface is 3% below the converged one, so λ is probably about as much too low. The figure that is given for the states at the Fermi level is the converged one, and not the mesh's. The phonons' own mesh wasn't refined.", "The Fermi level lies on a narrow peak, where the density of states is 36% above its mean over about 0.2 eV either way. The smeared phonons don't feel that peak, and scattering would wash it out, so λ may be too high."]}, "run_times": {"this_property": ["r²SCAN single point (14 atoms, 63 k-points): 10 s on 4 vCPUs (AMD EPYC).", "r²SCAN single point (14 atoms, 375 k-points): 9 s on 16 vCPUs (AMD EPYC).", "r²SCAN relaxation (14 atoms, 176 k-points, 2 steps): 6 s on 16 vCPUs (AMD EPYC).", "r²SCAN DFPT electron–phonon coupling with its ground state, Boltzmann resistivity and Eliashberg equations (14 atoms, 128 k-points, 16-point q-mesh, 3,456-point fine k- and q-mesh): 12 h on 60 vCPUs (Intel Xeon).", "Together these used 746 vCPU-hours."]}}